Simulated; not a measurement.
{"formula": "LiFeSiO4", "space_group": "Pc", "property": "Bader charges", "method": {"name": "r²SCAN+U (U = 2.5 eV on Fe), with Bader's analysis of the density", "program": "our DFT code", "known_error": "In our tests on over 100 crystals, our DFT code's and VASP's mean charges of an element differed by 0.01 e in the median, and by about 0.3 e at most, in perchlorates, where our DFT code's match a calculation with all the electrons."}, "notes": ["A Bader charge is not an oxidation state: in a salt it's usually smaller, and in an alloy it also counts how the atoms share the space.", "Our own script averages the atoms' charges, and gives any maximum of the density on a bond between two like atoms of a non-metal or metalloid to those atoms.", "The remaining notes are on the crystal's structure and ground state.", "In our tests on oxides, the gap in r²SCAN with a U missed measured ones by 0.5 eV on average, and was about as often too wide as too narrow.", "r²SCAN+U can choose the wrong magnetic order, or give one to a crystal that really has none."], "values": {"mean_charges_e": {"Li": 0.9, "Fe": 1.89, "Si": 3.31, "O": -1.52}, "mean_basin_volumes_Å3": {"Li": 3.1, "Fe": 9.7, "Si": 2.8, "O": 16.9}}, "structure": {"cell": {"a": 4.966, "b": 5.541, "c": 7.764, "beta": 128.98}, "sites": [["Li", "2a", 0, 0.1655, 0], ["Fe", "2a", 0.2467, 0.336, 0.7478], ["Si", "2a", 0.7453, 0.3321, 0.251], ["O", "2a", 0.036, 0.1756, 0.473], ["O", "2a", 0.4001, 0.3614, 0.2317], ["O", "2a", 0.6331, 0.2065, 0.0235], ["O", "2a", 0.8987, 0.3979, 0.772]], "relaxed_in": "r²SCAN+U (U = 2.5 eV on Fe)", "starting_structure": "a calculated one from the Materials Project"}, "ground_state": {"method": "r²SCAN+U", "program": "our DFT code", "energy_above_hull_meV_per_atom": 82, "magnetic_order": "antiferromagnetic"}, "notes_on_the_results": {"notes": ["The remaining notes are on the crystal's structure and ground state.", "Another structure of this formula, one from the Materials Project in space group R3, lies 62 meV per atom below the crystal."]}, "run_times": {"this_property": ["Our DFT code, r²SCAN+U single point with Bader charges (28 atoms, 120 k-points, spin-polarised): 47 s on 16 vCPUs (AMD EPYC)."]}}